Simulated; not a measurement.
{"formula": "C14H28CoN2O16P4", "space_group": "P-1", "property": "band gap", "method": {"name": "HSE06, without phonons or spin–orbit coupling", "program": "dft", "known_error": "In our tests on 44 magnetic insulators of 3d metals, HSE06 missed the measured gap, mostly an edge of absorption, by 0.7 eV on average, and was usually too wide."}, "notes": ["The least direct gap is taken within one spin.", "Excitations within a partly filled d shell can absorb light far below this gap.", "Coordinates of k are in the reciprocal axes of the conventional cell.", "The remaining notes are on the crystal's structure and ground state.", "r²SCAN+rVV10 can choose the wrong magnetic order, or give one to a crystal that really has none."], "caution": "The crystal's structure or ground state is in some doubt; see the notes after the results.", "structure": {"cell": {"a": 7.397, "b": 7.347, "c": 11.54, "alpha": 96.83, "beta": 94.59, "gamma": 104.99}, "sites": [["N", "2i", 0.1916, 0.204, 0.7342], ["H", "2i", 0.0656, 0.7231, 0.6275], ["H", "2i", 0.0817, 0.5301, 0.1411], ["H", "2i", 0.1409, 0.6505, 0.3478], ["H", "2i", 0.0867, 0.0882, 0.7471], ["H", "2i", 0.1814, 0.8999, 0.3611], ["H", "2i", 0.1677, 0.3227, 0.7837], ["H", "2i", 0.2561, 0.796, 0.4796], ["H", "2i", 0.2374, 0.308, 0.289], ["H", "2i", 0.2463, 0.3557, 0.0453], ["H", "2i", 0.3172, 0.184, 0.7701], ["H", "2i", 0.3664, 0.2132, 0.0178], ["H", "2i", 0.444, 0.9039, 0.7793], ["H", "2i", 0.4938, 0.243, 0.6235], ["H", "2i", 0.5202, 0.2966, 0.4153], ["Co", "1a", 0, 0, 0], ["C", "2i", 0.0402, 0.2407, 0.5431], ["C", "2i", 0.0581, 0.2689, 0.4267], ["C", "2i", 0.1441, 0.7778, 0.4085], ["C", "2i", 0.201, 0.2307, 0.611], ["C", "2i", 0.2286, 0.2874, 0.3801], ["C", "2i", 0.3726, 0.2501, 0.5667], ["C", "2i", 0.3866, 0.2791, 0.4506], ["P", "2i", 0.2239, 0.7318, 0.861], ["P", "2i", 0.2948, 0.7868, 0.1154], ["O", "2i", 0.1055, 0.8694, 0.8626], ["O", "2i", 0.1181, 0.5242, 0.8428], ["O", "2i", 0.1375, 0.8801, 0.1195], ["O", "2i", 0.2238, 0.5712, 0.1311], ["O", "2i", 0.2429, 0.2328, 0.0011], ["O", "2i", 0.3614, 0.7791, 0.9845], ["O", "2i", 0.3711, 0.764, 0.7709], ["O", "2i", 0.4726, 0.8795, 0.1959]], "relaxed_in": "r²SCAN+rVV10", "starting_structure": "a measured one from the Crystallography Open Database"}, "values": {"band_gap_eV": 4.99, "gap_type": "indirect", "valence_top_at": "zone-boundary point k = (0, 0, 0.5)", "conduction_bottom_at": "zone-boundary point k = (0.5, −0.5, 0.5)", "least_direct_gap_eV": 5.04, "least_direct_gap_at": "zone-boundary point k = (0, 0, 0.5)"}, "ground_state": {"method": "r²SCAN+rVV10", "program": "dft", "energy_above_hull_meV_per_atom": 74, "band_gap_eV": 1.97, "magnetic_order": "ferromagnetic", "kind_of_order_is_decided_in_this_method": false}, "notes_on_the_results": {"notes": ["Both edges belong to the minority spin.", "The remaining notes are on the crystal's structure and ground state.", "The magnetic order is undecided, since the lowest states are too close to rank with confidence. The spins lie 7.3 Å or more apart and hardly couple, so they would be paramagnetic at all but the lowest temperatures."]}, "run_times": {"this_property": ["HSE06 single point with band energies (65 atoms, 18 k-points, bands at 6 k-points, spin-polarised): 2.6 min on 32 vCPUs (Intel Xeon)."]}}